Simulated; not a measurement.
{"step": "CH3CHCHC* → CH2CHCHC* + H*", "face": "C49-TiSi₂(021)", "about": "Part of a network of reactions for the thermal atomic layer deposition of TiSi2 on itself. The slab was cut from the crystal at rev-vdW-DF2's lattice (a = 3.537, b = 13.585, c = 3.572 Å), and is 8.6 Å thick, with its lowest 56% of atoms held and Si outermost. In rev-vdW-DF2 it had the lowest surface energy, by only 0.1%, of 34 endings of 9 low-index faces that aren't polar, each in its smallest cell, at chemical potentials midway between those of the film's equilibria with its two neighbouring solids. In rev-vdW-DF2's tests of this slab with Cl, CO and an adatom, a finer k-mesh than the energies' moved an energy of adsorption by up to 0.010 eV (0.7%), a wider cell (where the site was the same) by 0.01 eV (0.8%), and more held layers by 0.04 eV (3.3%), where the percentages are of those energies' mean size. By rev-vdW-DF2's static energies this ending would take up more Si even at the film's Si-poor limit, so a lone fragment here binds to a face that would probably be partly covered. The solid TiSi2 of a cycle's reactions is the usual form, against which this one's static energy is -0.015 eV an atom in rev-vdW-DF2. The film is taken to be this form of the crystal, though it may grow in another, or be amorphous.", "method": "Plane-wave PAW DFT in our DFT code. rev-vdW-DF2 made the structures and vibrations, from starts that learned potentials proposed, and r²SCAN+rVV10, optB88-vdW and RPBE are single points on those structures. optB88-vdW is close kin to rev-vdW-DF2, so their agreement shows little, and RPBE has no dispersion, so it binds large fragments too weakly. A star marks what is adsorbed. Each fragment is alone in its cell on a clean face, where a film that grows is crowded and rough. Energies are electronic, with no zero-point energy unless they say so. The slab is Ti30Si60, with its lowest 50 atoms held, in a cell of 1.36 nm² by 27.5 Å, with a dipole correction. Its k-mesh is 2×2 shifted for structures and 3×3 for energies, which are extrapolated from a Gaussian smearing of 0.2 eV. Each energy had a search for lower electronic states. rev-vdW-DF2's also tested for a magnet, and the other methods have spin only where it found one. Wavenumbers are with the slab held still, so by the reduced mass the stretch of a bond to one of its atoms is too low, by up to about half where that atom is much the lighter. Reactants and products are each at their lowest found, and apart, from runs that aren't among those timed here. Atoms count as bonded within 1.22 times the sum of their covalent radii plus 0.1 Å, and hollows of different stacking aren't told apart.", "search": "The learned potential PET-MAD began 18 scans and 40 guesses with the bonds half made, and refined the lowest, which it also tried at 24 other places. Another learned potential climbed from 32 copies of the lowest tops. DFT tried 4 of the lowest paths, and a lower one may exist. Moves between sites and conformers are taken to be faster than the step. One calculator jumped between all these structures, which is the likely cause of any warning on its trajectory's energy.", "known_errors": ["Against 15 barriers of small molecules on Ru, Rh, Ir and NiAl, derived from measurements (three are those of functionals that match molecular beams, one of them RPBE), the mean absolute error was 0.41 eV (46% of the mean size) in rev-vdW-DF2, 0.50 (55%) in r²SCAN+rVV10, 0.35 (39%) in optB88-vdW and 0.16 (18%) in RPBE. On average rev-vdW-DF2 put the 7 from the gas 0.56 eV (77%) too low, the 5 splittings on the surface 0.29 eV (31%) too low and the 3 recombinations 0.28 eV (22%) too high. In rev-vdW-DF2, 29 differences between them of over 0.2 eV (0.87 on average) were 58% off, and 86% had the right sign. So rev-vdW-DF2 missed our pass mark (0.2 eV and 25%, with differences under 50% off and 85% right in sign). RPBE met it. Trends between faces are barely tested. No measured case had a halogen, a precursor or a large ligand, or was on Mo or a silicide.", "A random 162 steps were searched again on PET-MAD alone, about three times as hard and from another seed. In rev-vdW-DF2 its top was over 0.1 eV lower (about 14% of a typical barrier) in 24, and that much higher in 11. Only 10 of the lower ones were converged saddles that lead to the products, and those were at most 0.5 eV lower.", "As a test of the program alone, VASP made r²SCAN+rVV10 single points on the same structures for 1099 steps of smaller fragments without spin. Its barriers differed from our DFT code's by a mean 0.004 eV (0.6% of their mean size), and by at most 0.03."], "outcome": "The top is a saddle that was converged on DFT's forces, with a negative curvature along its mode. DFT relaxations from its two sides gave the structures before and after it. Those could stop at 0.05 eV/Å, so either may be a shelf and no true minimum.", "top_above_the_reactants_eV": {"rev-vdW-DF2": 1.46, "r²SCAN+rVV10": 1.49, "optB88-vdW": 1.49, "RPBE": 1.35, "range": "0.14 eV, 10% of their mean size (0.03 eV without RPBE)"}, "reaction_energy_eV": {"rev-vdW-DF2": 0.04, "r²SCAN+rVV10": -0.08, "optB88-vdW": 0.09, "RPBE": 0.24, "range": "0.32 eV, 284% of their mean size (0.17 eV without RPBE)", "signs": "differ"}, "rates": {"about": "By transition-state theory, at kT/h over the highest in free energy of the top and the two sides, with no tunnelling, diffusion or count of equivalent paths. Where two fragments meet, a constant is per site, and is to be multiplied by both coverages. The adsorbate's atoms vibrate harmonically on a rigid slab, with imaginary modes and those under 50 cm⁻¹ raised to that, which understates the entropy of what is loosely bound.", "°C": [200, 300, 400], "forward": {"rev-vdW-DF2_zero_point_change_to_the_top_eV": -0.18, "rev-vdW-DF2_prefactor_over_the_top_at_300_°C_per_s": "7.6e+12", "log10_rate_constant_per_s": {"rev-vdW-DF2": [-0.8, 1.7, 3.4], "r²SCAN+rVV10": [-1.1, 1.4, 3.2], "optB88-vdW": [-1.1, 1.4, 3.2], "RPBE": [0.4, 2.6, 4.2], "range": [1.5, 1.2, 1.0], "range_without_RPBE": [0.3, 0.3, 0.2]}}, "backward": {"rev-vdW-DF2_zero_point_change_to_the_top_eV": -0.07, "rev-vdW-DF2_prefactor_over_the_top_at_300_°C_per_s": "4.2e+13", "log10_rate_constant_per_s": {"rev-vdW-DF2": [-0.8, 1.8, 3.6], "r²SCAN+rVV10": [-2.4, 0.5, 2.5], "optB88-vdW": [-0.7, 1.9, 3.7], "RPBE": [2.4, 4.5, 5.9], "range": [4.8, 4.0, 3.4], "range_without_RPBE": [1.7, 1.4, 1.2]}}}, "in_rev-vdW-DF2": {"apart": {"CH3CHCHC*": "C to 1 Si and 2 Ti; C to 1 Ti; C to 1 Si", "CH2CHCHC*": "C to 1 Si and 2 Ti; C to 1 Ti; C to 1 Si (×2)", "H*": "H to 1 Si"}, "along_the_path": {"before": {"eV_against_the_top_on_the_structures_mesh": -0.95, "parting_C6–H7_Å": 1.1, "bonded": "C to 2 Si and 2 Ti"}, "top": {"eV_against_the_top_on_the_structures_mesh": 0.0, "parting_C6–H7_Å": 1.51, "bonded": "C to 2 Si and 2 Ti; C to 1 Si; H to 1 Si"}, "after": {"eV_against_the_top_on_the_structures_mesh": -0.54, "parting_C6–H7_Å": 2.79, "bonded": "C to 2 Si and 2 Ti; C to 1 Si; H to 1 Si"}}, "at_the_top": {"bonds_to_the_slab_Å": {"C1–Si(s)": [1.86, 1.92], "C1–Ti(s)": [2.2, 2.33], "C2–Si(s)": [2.07], "H7–Si(s)": [1.82]}, "own_bonds_Å": {"C1–C2": 1.49, "C2–H3": 1.1, "C2–C4": 1.43, "C4–H5": 1.09, "C4–C6": 1.4, "C6–H8": 1.09, "C6–H9": 1.09}, "bader_charge_e": -2.1, "bader_charges_e": {"C1": -1.72, "C2": -0.29, "H3": 0.05, "C4": -0.01, "H5": 0.03, "C6": -0.1, "H7": -0.14, "H8": 0.04, "H9": 0.04}, "work_function_eV": {"clean": 4.95, "with_it": 4.52}, "d_band_centre_of_the_bonded_atoms_when_clean_eV": 1.01, "largest_move_of_a_slab_atom_Å": 0.14, "wavenumbers_cm-1": "1153i 103 137 206 253 302 351 435 534 638 654 747 803 851 954 992 1052 1115 1180 1237 1299 1395 1486 2994 2999 3047 3091", "structure_Å": "C1 0.00 0.00 0.44; C2 0.43 -0.52 1.77; H3 1.25 -0.01 2.29; C4 -0.38 -1.41 2.53; H5 0.11 -1.94 3.35; C6 -1.71 -1.72 2.23; H7 -1.92 -2.51 0.95; H8 -2.25 -2.39 2.91; H9 -2.33 -0.94 1.78; Ti(s) 0.97 1.05 -1.24; Ti(s) -1.12 -1.39 -1.07; Si(s) 1.28 -1.38 0.09; Si(s) -1.45 1.10 0.04; Si(s) -2.82 -3.36 -0.38"}}, "run_times": ["a search for a fragment's poses with the learned potential PET-MAD (99 atoms): 673 s on 16 vCPUs (Intel Xeon).", "a search for a step's saddles with the learned potential PET-MAD (99 atoms): 573 s on 16 vCPUs (AMD EPYC).", "rev-vdW-DF2 search for a saddle and its ends in our DFT code, with the learned potential PET-MAD choosing the steps, 2 runs (99 atoms): 985 to 1,209 s each on 16 vCPUs (Intel Xeon).", "rev-vdW-DF2 relaxation of a slab in our DFT code (90 atoms): 52 s on 16 vCPUs (Intel Xeon).", "rev-vdW-DF2 single point on a slab in our DFT code, with a search for lower electronic states, 3 runs (90 to 99 atoms): 22 to 502 s each on 16 vCPUs (AMD EPYC, Intel Xeon).", "r²SCAN+rVV10 single point on a slab in our DFT code, with a search for lower electronic states, 2 runs (90 to 99 atoms): 124 to 160 s each on 16 vCPUs (AMD EPYC).", "optB88-vdW single point on a slab in our DFT code, with a search for lower electronic states, 2 runs (90 to 99 atoms): 68 to 69 s each on 16 vCPUs (AMD EPYC, Intel Xeon).", "RPBE single point on a slab in our DFT code, with a search for lower electronic states, 2 runs (90 to 99 atoms): 38 to 41 s each on 16 vCPUs (AMD EPYC).", "searches for saddles and their ends with a learned potential, and not DFT (99 atoms): 21 s on one shared H100.", "rev-vdW-DF2 force constants of an adsorbate by finite differences in our DFT code, 2 runs (99 atoms): 428 to 1,076 s each on 16 vCPUs (AMD EPYC, Intel Xeon)."]}